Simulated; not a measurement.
{"formula": "Sc2Te3", "space_group": "Fddd", "property": "point defect", "of": {"defect": "F on Te's site", "site": ["Te", "16e", 0.378, 0.125, 0.125]}, "method": {"name": "DD-RSH-CAM supercell at one k-point, with the atoms relaxed from where r²SCAN+rVV10 left them after a search in PBEsol, and corrected for its size, with r²SCAN+rVV10's changes of energy in a larger supercell of 120 atoms", "program": "VASP 6.6.1, with our DFT code for the band gap and the permittivities, and pydefect 0.10.1 for the correction", "known_error": "Seventeen donors' levels were 0.19 eV from measured ones on average, but the six deeper than 0.1 eV were 0.4 off and the worst 1.7; those tests had no larger supercell and no relaxation in the hybrid."}, "notes": ["Those differ slightly, which adds to the error of any difference between the runs, and can by itself fail a check.", "Only the nearest neighbours are listed, so longer bonds may be left out. An element's sites are numbered in the order in which the structure lists them.", "A shallow level's depth isn't the hybrid's own, since the model takes its mass and permittivity from the study in r²SCAN.", "The remaining notes are on the crystal's structure and ground state.", "With spin–orbit coupling a gap in r²SCAN+rVV10 is usually too narrow, so it needn't be nearer the real one than the gap without."], "caution": "Some of these results are doubtful; see the notes after them.", "structure": {"origin_choice": 2, "cell": {"a": 8.255, "b": 11.661, "c": 24.681}, "sites": [["Sc", "16g", 0.125, 0.125, 0.0428], ["Sc", "16g", 0.125, 0.125, 0.3746], ["Te", "16e", 0.378, 0.125, 0.125], ["Te", "32h", 0.1247, 0.3749, 0.5419]], "relaxed_in": "r²SCAN+rVV10", "starting_structure": "a measured one from the Crystallography Open Database"}, "values": {"host_band_gap_eV": 0.68, "stable_charges": [1, 0], "transition_levels": [{"charges": "+1/0", "above_valence_band_eV": 0.68, "below_conduction_band_eV": 0.0, "kind": "shallow donor"}]}, "ground_state": {"method": "r²SCAN+rVV10", "program": "our DFT code", "energy_above_hull_meV_per_atom": 0, "magnetic_order": "none"}, "notes_on_the_results": {"notes": ["Charges from +1 to −1 were calculated, in a supercell of 60 atoms whose images lie 11.7 Å apart. There, at one mean-value k-point, away from Γ, VASP relaxed 26 defect structures with PBEsol, and then, with r²SCAN+rVV10, the best at each charge that the defect held. A relaxation stops, often at its first step in the second functional, once it is predicted to gain under 4 meV more in the first or 8 meV in the second, and that gain is counted. One that runs out of steps may have up to 50 meV left. The size correction (after Kumagai and Oba) uses a static permittivity of 22 to 23 by axis, from our DFT code's perturbation theory with r²SCAN. That functional gives this crystal a direct gap of only 0.26 eV, so the permittivity is a rough one, from a coarse k-mesh that avoids the points of high symmetry. Each of two sites of Te had its own search through the charges. The numbers here are for the site Te1, on which the defect costs least in r²SCAN+rVV10, to within 0.05 eV, at a charge of +1.", "VASP then relaxed the perfect cell and two of the defect's structures in DD-RSH-CAM, on the same lattice but without dispersion forces. The perfect cell's atoms moved by up to 0.01 Å, which gained 0.01 eV, and the defect's structures were given the same moves beforehand. The valence-band top is the perfect cell's highest level, moved by r²SCAN's step from its k-point to the true top. The gap of 0.68 eV is DD-RSH-CAM's by our DFT code on r²SCAN's structure, plus the 0.01 eV by which relaxing widened it at the cell's k-point. Spin–orbit coupling is left out, and may narrow that gap by up to a few tenths of an eV. DD-RSH-CAM's share of exact exchange falls from 100% at short range to 9% at long range, which is the inverse of the crystal's electronic permittivity, and is half way between at 0.4 Å.", "With r²SCAN+rVV10, VASP also relaxed the states that are stable or nearly so in a larger supercell, of 120 atoms whose images lie 16.0 Å apart, and corrected them likewise. That changed their energies by +0.05 eV at +1. DD-RSH-CAM wasn't run in that cell, and its energies at those charges are given the same changes.", "As the Fermi level rises through the gap, the defect's charge goes from +1 to 0. (+1/0) is shallow: no deeper state of its electron was found, and a hydrogen-like model with a calculated band mass of 0.36 free-electron masses binds it by under 0.01 eV. No negative state was found to be stable in the gap.", "Counting from the valence-band top, the study from r²SCAN+rVV10's energies, in HSE06's gap of 0.6 eV, has (+1/0) shallow, under 0.01 eV from the conduction-band bottom by a hydrogen-like model.", "At a charge of +1, it has 3 Sc at 2.15 to 2.32 Å, where Te had 4 Sc at 2.91 Å (of which 1 Sc is now 4.05 Å away), and lies 1.0 Å off the site.", "In DD-RSH-CAM some of the charge is in a band at a charge of 0, so that state is left out.", "The defect's own relaxation in DD-RSH-CAM gained 0.01 eV at +1.", "At a charge of −1 the extra electrons spread widely from each of the search's usual starting structures that settled in PBEsol, whose conduction band lies too low. So four distorted starting structures were relaxed again at a k-point where that band lies 0.18 eV higher. None gave a settled structure with those electrons localised in the gap. A DX centre isn't ruled out.", "The levels on the other site are only for information, and are from r²SCAN+rVV10's energies in the first supercell, counted from HSE06's valence-band top. On Te2 it costs 0.05 eV more in mid-gap, and has (+1/0) shallow, under 0.01 eV from the conduction-band bottom by a hydrogen-like model.", "These further numbers aren't settled. A state at a charge of 0 isn't counted, since some of the charge is in a band. If it is counted, then by DD-RSH-CAM's own states, at +1 and 0, (+1/0) lies 0.16 eV inside the conduction band. The energy of so spread an electron depends on the cell. At its one k-point, the perfect crystal's lowest empty level lies 0.39 eV above the conduction-band bottom, and the electron gains up to 0.13 eV by exchange with itself.", "Another form of this crystal is 1 meV per atom lower, so this one may be unstable to a distortion that this supercell can't hold.", "The remaining notes are on the crystal's structure and ground state.", "In r²SCAN+rVV10, a gap as narrow as this crystal's is often half the real one, or less."]}, "run_times": {"this_property": ["Our DFT code, r²SCAN DFPT permittivity and Born charges with their ground state (20 atoms, 96 k-points, further k-points of its own for the field's response): 5.2 min on 16 vCPUs (AMD EPYC).", "Our DFT code, RPA@r²SCAN dielectric matrix at one q-point with its ground state (20 atoms, 2 k-points, 2,478 empty bands, 100 eV screening cutoff): 96 s on 16 vCPUs (AMD EPYC).", "Our DFT code, DD-RSH-CAM single point (20 atoms, 32 k-points): 5.8 min on 32 vCPUs (AMD EPYC).", "Our DFT code, DD-RSH-CAM's screened stand-in single point with band energies, 2 runs (20 atoms, 32 k-points): 3.5 min (bands at 4 k-points) and 5.3 min (bands at 1 k-point) on 32 vCPUs (AMD EPYC).", "Our DFT code, r²SCAN single point (20 atoms, 25 k-points): 12 s on 4 vCPUs (AMD EPYC).", "Our DFT code, r²SCAN single point (20 atoms, 96 k-points): 12 s on 16 vCPUs (AMD EPYC).", "Our DFT code, r²SCAN single point with band energies, 2 runs (20 atoms, 48 k-points): 14 s (bands at 18 k-points) and 26 s (bands at 63 k-points) on 16 vCPUs (AMD EPYC).", "Our DFT code, HSE06 single point with band energies, 2 runs (20 atoms, 32 k-points): 2.6 min (bands at 4 k-points) and 3.7 min (bands at 1 k-point) on 32 vCPUs (AMD EPYC).", "Our DFT code, r²SCAN single point with band energies (20 atoms, 32 k-points, bands at 4 k-points): 3 s on one H100 GPU.", "Our DFT code, r²SCAN DFPT permittivity and Born charges with their ground state (20 atoms, 15 k-points): 76 s on one H100 GPU.", "Our DFT code, r²SCAN DFPT Γ-point phonons with their ground state (20 atoms, 15 k-points): 39 min on 16 vCPUs (AMD EPYC).", "pydefect, finite-size charge corrections, 25 runs: 2 to 3 s each on 4 vCPUs, summing to 59 s.", "Its runs, timed or not, include those on the perfect crystal, and the semilocal search for the defect's structures."]}}